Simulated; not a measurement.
{"formula": "NaBiB2O5", "space_group": "C2", "property": "effective masses", "method": {"name": "r²SCAN without spin–orbit coupling or phonons, as the bare bands' conductivity masses, averaged over each edge's carriers at 300 K", "program": "The DFT code and BoltzTraP2 26.3.1"}, "notes": ["A carrier's mass is the harmonic mean over directions.", "The distance to the next band is the least at one k-point, among the states within 0.1 eV of the edge.", "Spin–orbit coupling on its heavy atoms can change the masses markedly.", "Coordinates of k are in the reciprocal axes of the conventional cell.", "The remaining notes are on the crystal's structure and ground state.", "With spin–orbit coupling a gap in r²SCAN is usually too narrow, so it needn't be nearer the real one than the gap without."], "caution": "Some of these results are doubtful; see the notes after them.", "structure": {"cell": {"a": 6.33, "b": 9.939, "c": 3.844, "beta": 91.4}, "sites": [["Na", "2a", 0, 0, 0], ["Bi", "2b", 0, 0.329, 0.5], ["B", "4c", 0.1829, 0.7126, 0.9045], ["O", "2a", 0, 0.6474, 0], ["O", "4c", 0.1847, 0.155, 0.3298], ["O", "4c", 0.2436, 0.8346, 0.0414]], "relaxed_in": "r²SCAN", "starting_structure": "a calculated one from the Alexandria database"}, "values": {"electron_mass_mₑ": 0.96, "electron_masses_by_direction_mₑ": {"at 28° from [10−1]": 0.63, "along [101]": 1.1, "along b": 1.7}, "electron_density_of_states_mass_mₑ": 1.7, "effective_density_of_conduction_states_at_300_K_per_cm3": 5.4e+19, "conduction_bottom_at": "zone-boundary point k = (0.5, 0.5, 0)", "distance_to_the_next_conduction_band_eV": 0.99, "hole_mass_mₑ": 4.5, "hole_masses_by_direction_mₑ": {"at 14° from c": 3.1, "along b": 5.6, "at 14° from the normal to the bc plane": 6.0}, "hole_density_of_states_mass_mₑ": 6.3, "effective_density_of_valence_states_at_300_K_per_cm3": 3.9e+20, "valence_top_at": "zone-boundary point k = (0, 1, 0.5)", "distance_to_the_next_valence_band_eV": 0.08}, "ground_state": {"method": "r²SCAN", "program": "dft", "energy_above_hull_meV_per_atom": 70, "magnetic_order": "none"}, "notes_on_the_results": {"notes": ["HSE06 puts the valence top near k = (0.28, 0.98, −0.06), so the holes' masses may differ from these.", "The remaining notes are on the crystal's structure and ground state.", "Without spin–orbit coupling, a wide gap in r²SCAN of an oxide of Bi is typically within about 10% of the measured edge of absorption."], "on_the_method": {"known_error": "We have no test on bands as narrow as its holes', whose masses depend strongly on the functional, and whose real carriers often hop as small polarons."}}, "run_times": {"this_property": ["r²SCAN single point with band energies (9 atoms, 80 k-points, bands at 125 k-points): 29 s on 4 vCPUs (Intel Xeon).", "r²SCAN single point with band energies, 4 runs (9 atoms, 80 k-points): from 3 s (bands at 288 k-points) to 9 s (bands at 320 k-points) on 16 vCPUs, summing to 27 s.", "BoltzTraP2, band interpolation and Boltzmann transport (9 atoms, 4 bands, 636 irreducible k-points): 9 s on 4 vCPUs (Intel Xeon).", "Together these used 9.7 vCPU-minutes."]}}